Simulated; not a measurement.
{"formula": "Ca2Au3Si", "space_group": "Pmm2", "property": "electric field gradients and quadrupole couplings", "method": {"name": "r²SCAN", "program": "dft", "known_error": "These runs use's own PAW data, which differ from the ground state's."}, "notes": ["The gradients are for atoms at rest. Vzz is the tensor's principal value of largest size. A coupling is the size of eQVzz/h, for the isotope's tabulated quadrupole moment Q (Stone, IAEA, INDC(NDS)-0833, 2021). A site's number counts its element's sites in the structure's order.", "Spin–orbit coupling is left out, which can move the gradients at and beside Au. In our tests it moved some heavy elements' by next to nothing, and Bi's in Bi₂Se₃ by over half.", "The remaining notes are on the crystal's structure and ground state.", "The crystal lies 33 meV per atom above another structure of this formula, one built by analogy with a form of Ca₂Au₃Zn, in space group Cm."], "caution": "Some of these results are doubtful; see the notes after them.", "values": {"sites": {"Ca1": {"Vzz_1e21_V_per_m2": -0.61, "asymmetry": 0.22, "isotope": "43Ca", "quadrupole_coupling_size_MHz": 0.604, "highest_NQR_line_MHz": 0.129}, "Ca2": {"Vzz_1e21_V_per_m2": -0.58, "asymmetry": 0.8, "isotope": "43Ca", "quadrupole_coupling_size_MHz": 0.575, "highest_NQR_line_MHz": 0.115}, "Au1": {"Vzz_1e21_V_per_m2": 32.8, "asymmetry": 0.1, "Vzz_axis": "along a", "isotope": "197Au", "quadrupole_coupling_size_MHz": 434, "highest_NQR_line_MHz": 217}, "Au2": {"Vzz_1e21_V_per_m2": 43.1, "asymmetry": 0.95, "Vzz_axis": "along a", "isotope": "197Au", "quadrupole_coupling_size_MHz": 571, "highest_NQR_line_MHz": 325}, "Au3": {"Vzz_1e21_V_per_m2": 34.1, "asymmetry": 0.97, "Vzz_axis": "along a", "isotope": "197Au", "quadrupole_coupling_size_MHz": 450, "highest_NQR_line_MHz": 258}, "Si": {"Vzz_1e21_V_per_m2": 5.41, "asymmetry": 0.29}}}, "structure": {"cell": {"a": 3.692, "b": 4.506, "c": 7.844}, "sites": [["Ca", "1a", 0, 0, 0], ["Ca", "1b", 0, 0.5, 0.4811], ["Au", "1c", 0.5, 0, 0.3309], ["Au", "1c", 0.5, 0, 0.6859], ["Au", "1d", 0.5, 0.5, 0.1255], ["Si", "1d", 0.5, 0.5, 0.8105]], "relaxed_in": "r²SCAN", "starting_structure": "a calculated one from the Alexandria database"}, "ground_state": {"method": "r²SCAN", "program": "dft", "energy_above_hull_meV_per_atom": 33, "magnetic_order": "none"}, "notes_on_the_results": {"notes": ["By Löwdin's projections in the DFT code, Au1's d orbitals hold 9.73 electrons, and dxy + dx²−y² − (dxz + dyz)/2 − dz² is −0.02, with z along the axis of Vzz; Au2's d orbitals hold 9.63 electrons, and dxy + dx²−y² − (dxz + dyz)/2 − dz² is −0.08, with z along the axis of Vzz; Au3's d orbitals hold 9.67 electrons, and dxy + dx²−y² − (dxz + dyz)/2 − dz² is −0.05, with z along the axis of Vzz. These counts move charge from anions to cations, so they compare only between sites with like neighbours, and to about 0.03 electron. A positive imbalance makes Vzz more positive, but uneven p orbitals, which aren't counted, often outweigh it.", "The gradient at Au1, Au2 and Au3 is less sure than the known error says. Those of linear gold(I) were 11 to 38% too small, and those of square-planar gold(III) up to 1.9 mm/s off, most of all where the measured one is near zero.", "At Ca1, Ca2 and Si, a coarser mesh of k-points may change the gradient by up to a quarter, or by 0.04 × 10²¹ V/m² where it is small.", "Where the asymmetry is near 1, Vzz's sign and axis say little."]}, "run_times": {"this_property": ["r²SCAN single point with electric field gradients (6 atoms, 2,912 k-points): 94 s on 4 vCPUs (Intel Xeon).", "r²SCAN single point with electric field gradients on a coarser k-mesh as a check (6 atoms, 1,404 k-points): 80 s on 4 vCPUs (Intel Xeon).", "r²SCAN single point (6 atoms, 700 k-points): 41 s on 4 vCPUs (AMD EPYC).", "Together these used 14 vCPU-minutes."]}}